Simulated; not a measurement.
{"formula": "CsDyS2", "space_group": "R-3m", "property": "Seebeck coefficient against doping and temperature", "of": {"carriers": "holes"}, "method": {"name": "Boltzmann equation at a constant relaxation time, on r²SCAN's bands with spin–orbit coupling and without rVV10", "program": "VASP 6.6.1 and BoltzTraP2 26.3.1", "known_error": "In our only tests with gaps over 1 eV in r²SCAN, on three oxides and TiCoSb, whose gaps reach 2.2 eV, it fell short of all 14 measured coefficients, typically by a third. Our checks add no k-points between the lines that a note describes, so a value can occasionally be off by several times what they show, above all where many bands cross near an edge, as in a supercell."}, "notes": ["The bands are VASP's, with its own PAW files, since our DFT code can't give spin–orbit coupling with the PAW files that we made to hold 4f in the core. So their gap without the coupling can differ from the ground state's.", "Each mass is that of one parabolic band with as many holes and the same conductivity or Seebeck coefficient.", "The values without an axis are for grains of all orientations side by side.", "While one sign of carrier conducts, the coefficient depends on how the relaxation time changes with energy, and not on its length. The second set of values has scattering in proportion to the density of states, which in doped crystals missed measurements by more, nearly always falling short, and sometimes had the wrong sign.", "Doping only moves the Fermi level in the static crystal's bands, which is crude at 10²¹ per cm³. Phonon drag and polarons are left out, and whether the crystal can be so doped or so heated isn't calculated.", "The remaining notes are on the crystal's structure and ground state.", "Dy is calculated as trivalent, with its 4f electrons held in the core, so their moment and levels are left out. Its PAW file is pslibrary's, regenerated with an added f projector that was set by agreement with VASP.", "The gap in r²SCAN+rVV10 is usually too narrow, but the 4f levels that are left out, above all Pr's and Tb's, can really lie inside a wide gap, and make the real one narrower still."], "structure": {"cell": {"a": 4.052, "c": 24.061}, "sites": [["Cs", "3a", 0, 0, 0], ["Dy", "3b", 0, 0, 0.5], ["S", "6c", 0, 0, 0.2276]], "relaxed_in": "r²SCAN+rVV10", "starting_structure": "a calculated one from the Materials Project"}, "values": {"net_doping_per_cm3": [1e+18, 1e+19, 1e+20, 1e+21], "seebeck_coefficient_microvolt_per_K": {"300 K": [522, 329, 167, 75], "600 K": [667, 470, 283, 142], "900 K": [753, 555, 361, 192]}, "seebeck_coefficient_with_scattering_by_density_of_states_microvolt_per_K": {"300 K": [428, 235, 80, 1], "600 K": [553, 356, 171, 48], "900 K": [635, 437, 245, 96]}, "seebeck_coefficient_by_axis_microvolt_per_K": {"a": {"300 K": [522, 329, 167, 68], "600 K": [662, 465, 277, 134], "900 K": [747, 549, 355, 186]}, "c": {"300 K": [522, 328, 167, 142], "600 K": [720, 524, 340, 196], "900 K": [802, 604, 409, 223]}}, "conductivity_over_relaxation_time_1e18_per_ohm_m_s": {"300 K": [0.028, 0.28, 2.4, 17], "600 K": [0.02, 0.2, 1.9, 16], "900 K": [0.017, 0.17, 1.6, 14]}, "conductivity_over_relaxation_time_by_axis_1e18_per_ohm_m_s": {"a": {"300 K": [0.039, 0.38, 3.4, 22], "600 K": [0.028, 0.28, 2.7, 20], "900 K": [0.022, 0.22, 2.2, 19]}, "c": {"300 K": [0.0062, 0.061, 0.53, 5.0], "600 K": [0.0055, 0.055, 0.54, 6.0], "900 K": [0.0058, 0.058, 0.58, 6.1]}}, "fermi_level_below_the_valence_band_top_eV": {"300 K": [-0.09, -0.03, 0.05, 0.18], "600 K": [-0.25, -0.13, -0.01, 0.15], "900 K": [-0.46, -0.28, -0.09, 0.12]}, "conductivity_mass_in_electron_masses": {"300 K": [1.0, 1.0, 1.2, 1.7], "600 K": [1.4, 1.4, 1.4, 1.8], "900 K": [1.7, 1.7, 1.7, 1.9]}, "seebeck_mass_in_electron_masses": {"300 K": [1.2, 1.3, 1.5, 2.6], "600 K": [1.9, 1.9, 2.1, 2.8], "900 K": [2.5, 2.5, 2.6, 3.0]}, "highest_power_factor_over_relaxation_time_1e10_W_per_m_K2_s": {"300 K": 9.4, "600 K": 32, "900 K": 53}, "doping_at_that_power_factor_per_cm3": {"300 K": 1e+21, "600 K": 1e+21, "900 K": 1e+21}, "seebeck_coefficient_at_that_power_factor_microvolt_per_K": {"300 K": 75, "600 K": 142, "900 K": 192}, "with_a_coefficient_of_at_least_100_microvolt_per_K": {"highest_power_factor_over_relaxation_time_1e10_W_per_m_K2_s": {"300 K": 7.7}, "doping_at_that_power_factor_per_cm3": {"300 K": 3e+20}, "seebeck_coefficient_at_that_power_factor_microvolt_per_K": {"300 K": 107}}, "gap_of_these_bands_eV": 2.41}, "ground_state": {"method": "r²SCAN+rVV10", "program": "our DFT code", "energy_above_hull_meV_per_atom": 0, "magnetic_order_without_4f_moments": "none"}, "notes_on_the_results": {"notes": ["The bands have a gap of 2.41 eV, against a gap of 2.47 eV without spin–orbit coupling. The 4f electrons of Dy are held in the core. That leaves out their moments, which would scatter the carriers, and their levels, which may lie in the gap and trap them.", "Within 0.3 eV of their top, the valence bands have maxima at Γ (one valley), at Γ (one valley, 0.07 eV lower) and at Γ (one valley, 0.22 eV lower).", "The sums count the calculated bands' states within 1.2 eV of the band edges, with BoltzTraP2's limit on the Fermi function's argument (fd._FD_XMAX) set to 60. For the second set, our script finds the mean squared velocity at each energy in bins of 0.005 meV, on up to eight randomly shifted k-meshes.", "BoltzTraP2 interpolated the bands from 1,145 k-points that symmetry leaves distinct, and misses further points near the edges by about 1 meV. The crystal's lattice planes lie up to 8.0 Å apart, so each k-point near a band edge was put on a line of 16 across the zone, at right angles to those planes. As a check, the sums were repeated with lines of half as many, and with a Fourier series that is smoother from one line to the next, each time with other random shifts. That changes the given tables of Seebeck coefficients and conductivities by 1% or less, with a coefficient's size taken as at least 86 μV/K and at most 500.", "The highest power factor is sought among the dopings of 10¹⁷ to 10²¹ per cm³ that give the coefficient the carriers' own sign, and leave the Fermi level within 0.5 eV of the gap. At 300, 600 and 900 K it is still rising at one of those limits. At 300 K its coefficient is under 100 μV/K in size, so the carriers' own conduction of heat would leave a poor thermoelectric."]}, "run_times": {"this_property": ["VASP, r²SCAN single point, 2 runs (4 atoms): 17 s (49 k-points, light settings) and 56 s (242 k-points) on 4 vCPUs (AMD EPYC).", "VASP, r²SCAN single point with band energies (4 atoms, 100 k-points, bands at 77 k-points): 85 s on 4 vCPUs (AMD EPYC).", "VASP, r²SCAN+SOC single point with band energies, 7 runs (4 atoms, 100 k-points): from 6.7 min (bands at 89 k-points) to 25 min (bands at 235 k-points) on 4 vCPUs, summing to 2.0 h.", "BoltzTraP2, band interpolation and Boltzmann transport, 3 runs (4 atoms, 4 bands): from 17 s (581 irreducible k-points) to 22 s (1,145 irreducible k-points) on 4 vCPUs (AMD EPYC), summing to 56 s.", "BoltzTraP2, band interpolation and search for valleys (4 atoms, 4 bands, 212 irreducible k-points): 4 s on 4 vCPUs (Intel Xeon).", "Together these used 8.1 vCPU-hours."]}}